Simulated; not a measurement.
{"formula": "HgP2", "space_group": "P4_32_12", "property": "point defect", "of": {"defect": "P vacancy", "site": ["P", "8b", 0.0181, 0.0192, 0.6257]}, "method": {"name": "r²SCAN supercell at one k-point, searched from several starting structures in PBEsol, corrected for its size, and set against HSE06's band edges", "program": "VASP 6.6.1, with our DFT code for the band edges and the permittivity, and pydefect 0.10.1 for the correction"}, "notes": ["The remaining notes are on the crystal's structure and ground state.", "The gap in r²SCAN is typically 20 to 30% too narrow, by our tests."], "caution": "Some of these results are doubtful; see the notes after them.", "values": {"host_band_gap_eV": 1.82, "stable_charges": [1, 0, -1], "further_charges_may_be_stable": true, "transition_levels": [{"charges": "+1/0", "above_valence_band_eV": null, "below_conduction_band_eV": null}, {"charges": "0/-1", "above_valence_band_eV": 0.75, "below_conduction_band_eV": 1.07}], "formation_energy_with_fermi_level_at_valence_band_top_eV": {"+1": null, "0": 1.7, "-1": 2.44}, "formation_energy_with_fermi_level_in_mid_gap_eV": 1.54, "growth_for_these_energies": {"favours_the_defect": "most", "chemical_potentials_from_elements_at_0_K_eV": {"P": -0.01}, "in_equilibrium_with": ["elemental Hg"]}, "opposite_growth": {"chemical_potentials_from_elements_at_0_K_eV": {"P": 0.0}, "in_equilibrium_with": ["elemental P"], "adds_to_formation_energy_eV": 0.01}, "unpaired_electrons": {"+1": 0, "0": 1, "-1": 0}, "capture_of_a_carrier": {"charge_before": 0, "captures": "electron", "zero_phonon_line_eV": 1.07, "relaxation_energy_eV": 0.22, "mean_phonon_energy_meV": 21, "huang_rhys_factor": 10.7, "classical_barrier_to_nonradiative_capture_eV": 0.81, "emission_peak_if_radiative_eV": 0.85, "emission_width_at_300_K_eV": 0.26}}, "structure": {"cell": {"a": 5.291, "c": 19.747}, "sites": [["Hg", "8b", 0.1294, 0.3486, 0.2047], ["P", "8b", 0.0181, 0.0192, 0.6257], ["P", "8b", 0.1892, 0.708, 0.4343]], "relaxed_in": "r²SCAN", "starting_structure": "a guess, made by putting other elements into another crystal's structure, and relaxing or resizing it with learned potentials"}, "ground_state": {"method": "r²SCAN", "program": "our DFT code", "energy_above_hull_meV_per_atom": 0, "magnetic_order": "none"}, "notes_on_the_results": {"notes": ["Charges from +3 to −1 were calculated, in a supercell of 96 atoms whose images lie 10.6 Å apart. There, at one mean-value k-point, away from Γ, VASP relaxed 15 defect structures with PBEsol, and then, with r²SCAN, the best at each charge that the defect held. A relaxation stops, often at its first step in the second functional, once it is predicted to gain under 4 meV more in the first or 8 meV in the second, and that gain is counted. One that runs out of steps may have up to 50 meV left. The size correction (after Kumagai and Oba) uses a static permittivity of 15.4 to 15.8 by axis. Of two sites it is on the one that is lowest at a charge of +1, by 0.22 eV in PBEsol. Its other charges were started only there, and on another site its levels may differ.", "Aligned by the mean electrostatic potential, HSE06's valence-band top lies 0.25 eV below r²SCAN's, and its conduction-band bottom 0.20 eV above r²SCAN's, whose gap is 1.36 eV with the supercell's settings. These values leave out spin–orbit coupling, which hardly changes the ground state's gap. Unless it is said below, a deep level stays put while those edges move, so its depth changes by that edge's shift.", "It isn't clear whether one of its orbitals shifts with a band edge from r²SCAN to HSE06, which leaves its donor level (between 1.31 and 1.81 eV below the conduction-band bottom) unsettled.", "At a charge of +1, its 2 nearest P (at first 2.17 to 2.21 Å away) move by up to 0.4 Å outwards and 0.4 Å inwards, and its 2 nearest Hg (at first 2.61 Å away) move about 0.35 Å outwards. At a charge of 0, with one unpaired electron and 35% of the atoms' spin on one P, its 2 nearest P (at first 2.17 to 2.21 Å away) move by 0.1 to 0.4 Å inwards, and its 2 nearest Hg (at first 2.61 Å away) move about 0.35 Å outwards. At a charge of −1, its 2 nearest P (at first 2.17 to 2.21 Å away) move about 0.3 Å inwards, and its 2 nearest Hg (at first 2.61 Å away) move about 0.3 Å outwards.", "At a charge of 0 the defect can capture an electron from the conduction-band bottom, which frees 1.07 eV. The atoms then move, by 5.8 amu^½ Å in mass-weighted distance, and give 0.22 eV to phonons, so the emission peaks at 0.85 eV. By the forces that set off that motion, the phonons' mean energy is 21 meV, and so the Huang–Rhys factor is 11. That makes the band 0.16 eV wide at half its height in the cold, and 0.26 eV at 300 K. The two states' parabolas cross 0.81 eV up, which is the classical barrier to capture without light. Any error in HSE06's gap passes into these energies. Stiff modes rule the phonons' mean energy, so the Huang–Rhys factor is a lower bound. In our tests in GaN, this method's emission peaks were 0.15 to 0.9 eV too low.", "A separate search, for the crystal's doping limits, found this defect lower, with a formation energy at the valence-band top of 5.46 eV at a charge of −3, though perhaps on another site. So a stable charge or a level may be missing or wrong here.", "These numbers aren't settled, and are only for information. With the Fermi level at the valence-band top, the formation energy came out at 1.85 eV at a charge of +2 and 1.19 eV at +1. Counted from the valence-band top, the runs put the level (+1/0) at 0.51 eV.", "Another form of this crystal is 3 meV per atom lower, so this one may be unstable to a distortion that this supercell can't hold."], "on_the_method": {"known_error": "This sort of defect wasn't checked systematically, but donors' levels deeper than 0.1 eV were 0.4 eV from measured ones on average, and anion vacancies' 0.6 eV; formation energies were 0.5 eV off for Schottky and Frenkel pairs, nearly all in halides, and a like calculation of neutral oxygen vacancies was 0.8 eV off."}}, "run_times": {"this_property": ["Our DFT code, r²SCAN single point (24 atoms, 18 k-points): 10 s on 4 vCPUs (AMD EPYC).", "Our DFT code, HSE06 single point with band energies (24 atoms, 36 k-points, bands at 2 k-points): 2.8 min on 32 vCPUs (Intel Xeon).", "Our DFT code, r²SCAN single point with band energies (24 atoms, 36 k-points, bands at 4 k-points): 19 s on 4 vCPUs (AMD EPYC).", "Our DFT code, r²SCAN DFPT Γ-point phonons, permittivity and Born charges with their ground state (24 atoms, 50 k-points, further k-points of its own for the field's response): 3.1 min on 16 vCPUs (AMD EPYC).", "pydefect, finite-size charge corrections, 17 runs: 2 to 3 s each on 4 vCPUs, summing to 49 s.", "Its runs, timed or not, include those on the perfect crystal, and any on an element, but not those behind its hull of competing phases."]}}